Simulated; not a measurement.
{"formula": "PbSe", "space_group": "Fm-3m", "property": "the optical frequencies, with the atoms that move in each", "method": {"name": "lattice dynamics at Γ, starting from the crystal as relaxed in BLYP", "program": "our DFT code", "run_in": "BLYP", "as_run": ["Our DFT code calculated the vibrations at Γ by perturbation theory in BLYP, for the relaxed crystal."], "by_quantity": ["highest phonon at Γ without LO–TO splitting: BLYP; negative for an imaginary frequency, so the structure is unstable in this method"], "in_general": "The harmonic frequencies at the zone centre of the primitive cell are calculated in the ground state's own method and magnetic order, for a metal or an insulator. They leave out the longitudinal shift, anharmonicity and the rest of the zone, so they can't show that a crystal is stable. Against 15 or more crystals' measurements, r²SCAN's and HSE06's highest frequency was typically 2 or 3% off, more if soft. Our DFT code gives the force constants, or VASP the forces on displaced atoms, from which our own scripts take them. The scripts impose the crystal's symmetry and the acoustic sum rule, and find the modes.", "caveats": ["An imaginary frequency means that in BLYP the crystal would distort along that vibration."]}, "notes": ["Our DFT code calculated the vibrations at Γ by perturbation theory in BLYP, for the relaxed crystal."], "caution": "Some of these results are doubtful; see the notes after them.", "structure": {"cell": {"a": 6.358}, "sites": [["Pb", "4a", 0, 0, 0], ["Se", "4b", 0.5, 0.5, 0.5]], "relaxed_in": "BLYP", "starting_structure": "a measured one from the Crystallography Open Database"}, "values": {"lowest_optical_vibration_at_Γ_in_cm⁻¹": -38, "highest_vibration_at_Γ_without_the_longitudinal_shift_in_cm⁻¹": -38}, "notes_on_the_results": {"notes": ["Optical vibrations at Γ in cm⁻¹: 38i (×3). Its kinetic energy is 72% Se and 28% Pb. In a polar crystal these are the transverse frequencies.", "An imaginary frequency means that in BLYP the crystal would distort along that vibration. Moving the atoms along the vibration at 38i cm⁻¹ would lower the space group to I4mm, R3m or Imm2, or further, depending on how its components are combined.", "With an imaginary vibration, no element's frequency in step with its copies is given, nor the root mean square of all."]}, "run_times": {"this_calculation": ["Our DFT code, BLYP DFPT Γ-point phonons with their ground state, 2 runs (2 atoms): 8 s (9×9×9 k-mesh) and 14 s (13×13×13 k-mesh) on 4 vCPUs (Intel Xeon)."]}}